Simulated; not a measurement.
{"formula": "Zr6CCl14", "space_group": "Cmce", "property": "effective masses", "method": {"name": "r²SCAN without spin–orbit coupling or phonons, as the bare bands' conductivity masses, averaged over each edge's carriers at 300 K", "program": "The DFT code and BoltzTraP2 26.3.1"}, "notes": ["A carrier's mass is the harmonic mean over directions.", "The distance to the next band is the least at one k-point, among the states within 0.1 eV of the edge.", "A density-of-states mass gives the effective density of states at 300 K, and can lie under the conductivity mass where a band isn't parabolic.", "Coordinates of k are in the reciprocal axes of the conventional cell.", "The remaining notes are on the crystal's structure and ground state.", "The gap of a halide in r²SCAN is typically 25 to 35% too narrow, by our tests."], "caution": "Some of these results are doubtful; see the notes after them.", "values": {"electron_mass_mₑ": 7.9, "electron_masses_by_direction_mₑ": {"along a": 6.8, "along c": 8.5, "along b": 8.6}, "electron_density_of_states_mass_mₑ": 3.9, "effective_density_of_conduction_states_at_300_K_per_cm3": 2e+20, "conduction_bottom_at": "zone-boundary point k = (1, 0, 0)", "distance_to_the_next_conduction_band_eV": 0.0, "hole_mass_mₑ": 2.7, "hole_masses_by_direction_mₑ": {"along a": 1.7, "along c": 2.2, "along b": 14}, "hole_density_of_states_mass_mₑ": 4.4, "effective_density_of_valence_states_at_300_K_per_cm3": 2.3e+20, "valence_top_at": "Γ", "distance_to_the_next_valence_band_eV": 0.0}, "structure": {"cell": {"a": 14.171, "b": 12.741, "c": 11.577}, "sites": [["Zr", "8f", 0, 0.1466, 0.106], ["Zr", "16g", 0.1157, 0.0696, 0.8829], ["C", "4a", 0, 0, 0], ["Cl", "8d", 0.2504, 0, 0], ["Cl", "8e", 0.25, 0.3493, 0.25], ["Cl", "8f", 0, 0.1579, 0.7376], ["Cl", "16g", 0.1237, 0.0883, 0.2486], ["Cl", "16g", 0.1243, 0.242, 0.991]], "relaxed_in": "r²SCAN", "starting_structure": "a measured one from the Crystallography Open Database"}, "ground_state": {"method": "r²SCAN", "program": "dft", "energy_above_hull_meV_per_atom": 0, "magnetic_order": "none"}, "notes_on_the_results": {"on_the_method": {"known_error": "We have no test on bands as narrow as its electrons', whose masses depend strongly on the functional, and whose real carriers often hop as small polarons, while in our tests the holes' masses of nine semiconductors were 13% off HSE06's."}}, "run_times": {"this_property": ["r²SCAN single point with band energies, 5 runs (42 atoms, 8 k-points): from 20 s (bands at 18 k-points) to 2.3 min (bands at 320 k-points) on 16 vCPUs (AMD EPYC), summing to 8.3 min.", "BoltzTraP2, band interpolation and Boltzmann transport (42 atoms, 8 bands, 322 irreducible k-points): 3 s on 4 vCPUs (AMD EPYC).", "Together these used 2.2 vCPU-hours."]}}